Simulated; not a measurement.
{"formula": "Cu2CdSiSe2S2", "space_group": "C2", "property": "infrared spectrum", "method": {"name": "r²SCAN, from the harmonic vibrations at Γ and the Born charges", "program": "dft", "known_error": "In our tests of r²SCAN on 200 measured infrared and Raman lines of 41 crystals, half of the frequencies were within 1.6% and nine in ten within 7%, soft ones worst, but no intensity was compared with a measurement."}, "notes": ["By symmetry, the optical modes are 10A + 11B, seen in both Raman and infrared spectra.", "Only a few kinds of bond are examined in naming a mode's motion, so it may also stretch others.", "The lines are at their harmonic, transverse frequencies. Stability away from Γ wasn't calculated. Intensities are areas, averaged over directions and for a mole of the formula as it's written. A relative one has the largest as 100. Brackets give the direction of the field that is absorbed. Only the main shares of the kinetic energy are given.", "The remaining notes are on the crystal's structure and ground state.", "r²SCAN puts Cu's and Ag's filled d levels too high, so such a compound's gap is typically 0.6 to 1.1 eV too narrow, and can close."], "caution": "Some of these results are doubtful; see the notes after them.", "values": {"infrared_active_lines": 21, "strongest_line_cm-1": 484, "its_intensity_km_per_mol": 547, "total_intensity_km_per_mol": 1966, "highest_polar_longitudinal_frequency_cm-1": 507, "lines": [{"frequency_cm-1": 54, "symmetry": "B (⊥ b)", "relative_intensity": 1, "raman_active": true, "kinetic_energy": "Cd 41%, Cu 32%, Se 19%"}, {"frequency_cm-1": 54, "symmetry": "A (∥ b)", "relative_intensity": 0, "raman_active": true, "kinetic_energy": "Cd 40%, Cu 32%, Se 21%"}, {"frequency_cm-1": 74, "symmetry": "A (∥ b)", "relative_intensity": 0, "raman_active": true, "kinetic_energy": "Cu 86%"}, {"frequency_cm-1": 80, "symmetry": "B (⊥ b)", "relative_intensity": 0, "raman_active": true, "kinetic_energy": "Cd 65%"}, {"frequency_cm-1": 107, "symmetry": "A (∥ b)", "relative_intensity": 0, "raman_active": true, "kinetic_energy": "Cu 77%"}, {"frequency_cm-1": 108, "symmetry": "B (⊥ b)", "relative_intensity": 0, "raman_active": true, "kinetic_energy": "Cu 78%"}, {"frequency_cm-1": 136, "symmetry": "B (⊥ b)", "relative_intensity": 9, "raman_active": true, "kinetic_energy": "Cu 60%, Se 34%"}, {"frequency_cm-1": 158, "symmetry": "A (∥ b)", "relative_intensity": 17, "raman_active": true, "kinetic_energy": "Se 36%, Cu 35%, Cd 20%"}, {"frequency_cm-1": 164, "symmetry": "B (⊥ b)", "relative_intensity": 21, "raman_active": true, "kinetic_energy": "Se 36%, Cu 32%, Cd 21%"}, {"frequency_cm-1": 183, "symmetry": "A (∥ b)", "relative_intensity": 4, "raman_active": true, "kinetic_energy": "Se 81%"}, {"frequency_cm-1": 184, "symmetry": "B (⊥ b)", "relative_intensity": 1, "raman_active": true, "kinetic_energy": "Se 74%"}, {"frequency_cm-1": 191, "symmetry": "A (∥ b)", "relative_intensity": 0, "raman_active": true, "kinetic_energy": "Se 75%, Cu 18%"}, {"frequency_cm-1": 218, "symmetry": "B (⊥ b)", "relative_intensity": 1, "raman_active": true, "kinetic_energy": "S 35%, Se 30%, Si 16%"}, {"frequency_cm-1": 269, "symmetry": "B (⊥ b)", "relative_intensity": 14, "raman_active": true, "kinetic_energy": "S 84%", "motion": "stretches Cu–S"}, {"frequency_cm-1": 273, "symmetry": "A (∥ b)", "relative_intensity": 7, "raman_active": true, "kinetic_energy": "S 79%"}, {"frequency_cm-1": 280, "symmetry": "B (⊥ b)", "relative_intensity": 8, "raman_active": true, "kinetic_energy": "S 82%"}, {"frequency_cm-1": 283, "symmetry": "A (∥ b)", "relative_intensity": 0, "raman_active": true, "kinetic_energy": "S 76%", "motion": "stretches Cu–S"}, {"frequency_cm-1": 302, "symmetry": "A (∥ b)", "relative_intensity": 9, "raman_active": true, "kinetic_energy": "S 68%, Si 17%", "motion": "stretches Cu–S"}, {"frequency_cm-1": 401, "symmetry": "B (⊥ b)", "relative_intensity": 78, "raman_active": true, "kinetic_energy": "Si 83%"}, {"frequency_cm-1": 441, "symmetry": "A (∥ b)", "relative_intensity": 84, "raman_active": true, "kinetic_energy": "Si 57%, S 41%", "motion": "stretches Si–S"}, {"frequency_cm-1": 484, "symmetry": "B (⊥ b)", "relative_intensity": 100, "raman_active": true, "kinetic_energy": "Si 62%, S 37%", "motion": "stretches Si–S"}]}, "structure": {"cell": {"a": 11.878, "b": 5.59, "c": 5.598, "beta": 117.18}, "sites": [["Cu", "4c", 0.2504, 0, 0.2791], ["Cd", "2a", 0, 0.4972, 0], ["Si", "2b", 0, 0.018, 0.5], ["Se", "4c", 0.1342, 0.7866, 0.8546], ["S", "4c", 0.1269, 0.2277, 0.4059]], "relaxed_in": "r²SCAN", "starting_structure": "a calculated one from the Open Quantum Materials Database"}, "ground_state": {"method": "r²SCAN", "program": "dft", "energy_above_hull_meV_per_atom": 12, "magnetic_order": "none"}, "notes_on_the_results": {"notes": ["The second strongest line, at 441 cm⁻¹, is 84% as strong as the strongest, so a small error could make them change places.", "The Born charges, as means over directions and each element's atoms, are 0.82 for Cu, 2.38 for Cd, 2.84 for Si, −1.61 for Se and −1.81 for S. A line's dipole needn't follow from the mean Born charges, since their principal values run from −2.39 to −1.02 for Se and from −2.77 to −1.08 for S."]}, "run_times": {"this_property": ["r²SCAN DFPT Γ-point phonons, permittivity and Born charges with their ground state (8 atoms, 128 k-points, 363-point k-mesh for the density and further k-points of its own for the field's response): 6.0 min on 4 vCPUs (Intel Xeon 6975P-C)."]}}